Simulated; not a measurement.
{"formula": "NiPdSe4", "space_group": "P2/m", "property": "orbital make-up of the electronic states", "method": {"name": "r²SCAN+rVV10, with Löwdin's projections of the states", "program": "our DFT code", "known_error": "In our tests on 61 crystals, our DFT code and VASP agreed within 0.05 eV on a centre and 1 point on a share nine times in ten, but another choice of orbitals often changes a share by 10 to 60% of itself, and typically moves a centre by 0.1 eV, or by 0.3 for an early metal's d and 0.7 for a metal's p."}, "notes": ["Our DFT code projects the states on free atoms' orbitals, made orthogonal by Löwdin's method, and our own script averages over energy, so counts and shares are approximate.", "A shell's centre is the mean energy of the middle 80% of its filled states, over all its element's atoms, and its marks are the means around their 10% and 90% points. Its count includes its share of the bonds, so a formally empty shell has one too.", "Energies are from the Fermi level, and states are counted down to −12 eV, or −17 for Se 4p. A shell may have gaps between its marks, so its centre is a mean and needn't be a level. Weight in a distant band can pull a mark far out, and the centre too.", "Densities of states are of both spins, and are converged to about 5%, except beside narrow peaks and in dips. Those at the Fermi level are averaged over about 0.1 eV, so beside a steep edge they take in its tail.", "The rest of the states lies in shells that aren't named, such as most elements' outer s, or in no orbital, as between the atoms. Most metals' empty p shells aren't projected on, so their neighbours' counts and shares take in part of that weight.", "These states are calculated without spin–orbit coupling, which would split Se 4p."], "structure": {"cell": {"a": 4.921, "b": 3.64, "c": 6.351, "beta": 89.53}, "sites": [["Ni", "1a", 0, 0, 0], ["Pd", "1f", 0, 0.5, 0.5], ["Se", "2m", 0.2603, 0, 0.6799], ["Se", "2n", 0.2503, 0.5, 0.1526]], "relaxed_in": "r²SCAN+rVV10", "starting_structure": "a calculated one from the Alexandria database"}, "values": {"filled_shells": {"Ni 3d": {"electrons_per_atom": 8.6, "centre_eV": -2.8, "lower_mark_eV": -4.5, "upper_mark_eV": -1.6}, "Pd 4d": {"electrons_per_atom": 8.7, "centre_eV": -4.07, "lower_mark_eV": -5.8, "upper_mark_eV": -2.3}, "Se 4p": {"electrons_per_atom": 4.3, "centre_eV": -3.71, "lower_mark_eV": -6.2, "upper_mark_eV": -1.1}}, "states_at_the_fermi_level_per_eV_per_atom": 0.43, "mean_states_per_eV_per_atom_in_ranges_from_the_fermi_level": {"−1.5 to 0 eV": 0.42, "−0.3 to 0 eV": 0.31, "0 to 0.3 eV": 0.53, "0 to 1.5 eV": 0.64}, "shares_at_the_fermi_level_percent": {"Se 4p": 61, "Ni 3d": 22, "Pd 4d": 12, "the rest": 6}, "states_at_the_fermi_level_per_eV_per_atom_of_its_element": {"Ni 3d": 0.55, "Pd 4d": 0.3, "Se 4p": 0.39}}, "ground_state": {"method": "r²SCAN+rVV10", "program": "our DFT code", "energy_above_hull_meV_per_atom": 12, "magnetic_order": "none"}, "notes_on_the_results": {"notes": ["Within 1.5 eV of the Fermi level the density of states, per eV and atom and averaged over about 0.1 eV, is highest (0.88) at the upper end of that range. Within 1.5 eV of the Fermi level it is lowest (0.23) at −0.35 eV."]}, "run_times": {"this_property": ["Our DFT code, r²SCAN+rVV10 single point with density of states (6 atoms, 420 k-points, 2,772-point k-mesh for the density of states): 26 s on 16 vCPUs (AMD EPYC)."]}}